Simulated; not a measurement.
{"formula": "Na2Co(AsO4)(CO3)", "space_group": "P2_1/m", "property": "magnetic ground state among collinear orders", "method": {"name": "r²SCAN+U (U = 2.3 eV on Co)", "program": "dft", "known_error": "On oxides and halides with a U in our tests, it told rightly whether a magnet has a net moment or is an antiferromagnet in 158 of 184, missed measured ordered moments by 0.3 μB on average, and gave an order to 10 of 11 that really have none. Its competing phases and elements may have used any of our builds. Put on one zero, their energies agreed within 0.13 meV per atom in nine of ten, but about one magnetic run in fifty ended in another state."}, "notes": ["In a compound of low-spin Fe, Co or Ni without moments, the gap in r²SCAN+U can be too wide as well as too narrow."], "values": {"magnetic_order": "none", "kind_of_order_is_decided_in_this_method": true, "net_moment_μB_per_formula_unit": 0.0}, "structure": {"cell": {"a": 5.174, "b": 6.442, "c": 8.911, "beta": 92.31}, "sites": [["Na", "4f", 0.2353, -0.0086, 0.2689], ["Co", "2e", 0.7901, 0.25, 0.1612], ["C", "2e", 0.7149, 0.25, 0.4175], ["As", "2e", 0.2864, 0.25, 0.9275], ["O", "2e", 0.1377, 0.25, 0.0917], ["O", "2e", 0.5326, 0.25, 0.311], ["O", "2e", 0.6138, 0.25, 0.9624], ["O", "2e", 0.6747, 0.25, 0.5532], ["O", "2e", 0.9424, 0.25, 0.3598], ["O", "4f", 0.2, 0.0465, 0.8176]], "relaxed_in": "r²SCAN+U (U = 2.3 eV on Co)", "starting_structure": "a calculated one from the Materials Project"}, "ground_state": {"method": "r²SCAN+U", "program": "dft", "energy_above_hull_meV_per_atom": 4}, "notes_on_the_results": {"notes": ["This is the lowest state found from six collinear starts. With the two compared states relaxed and with the full k-points, this state lies 146 meV per Co below parallel spins. Of the final runs with clear moments, the lowest is antiferromagnetic, with moments of up to 3.0 μB, and lies 141 meV per Co above the ground state.", "A run that starts from free atoms' orbitals, with high parallel spins, ends instead in another insulating state with moments of 3.0 μB. That lies 5 meV per atom above the lowest state that a search of the orbitals finds, with both on a starting guess that a learned potential had relaxed and DFT hadn't."]}}